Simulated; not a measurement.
{"formula": "La4AsN2Te2", "space_group": "C2/m", "property": "magnetic ground state among collinear orders", "method": {"name": "r²SCAN+rVV10", "program": "dft", "known_error": "On insulators without a U in our tests, it told rightly whether a magnet has a net moment or is an antiferromagnet in 124 of 135, missed measured ordered moments by 0.4 μB on average, and gave an order to 9 of 22 that really have none. Its competing phases and elements may have used any of our builds. Put on one zero, their energies agreed within 0.13 meV per atom in nine of ten, but about one magnetic run in fifty ended in another state."}, "notes": ["The moments are spins alone, and a site's is that within a sphere whose radius is about 0.4 of its atom's shortest bond.", "The values with spin–orbit coupling rest on a further run, with no atom moved and the spins started along c. All the others leave it out.", "Where the moments lie on non-metals, the gap in r²SCAN+rVV10 can be far narrower than a hybrid functional's."], "caution": "Some of these results are doubtful; see the notes after them.", "structure": {"cell": {"a": 16.514, "b": 4.248, "c": 7.565, "beta": 111.99}, "sites": [["La", "4i", 0.2147, 0, 0.1586], ["La", "4i", 0.4575, 0, 0.2356], ["As", "2a", 0, 0, 0], ["N", "4i", 0.3227, 0, 0.0187], ["Te", "4i", 0.1274, 0, 0.5193]], "relaxed_in": "r²SCAN+rVV10", "starting_structure": "a calculated one from the Alexandria database"}, "values": {"magnetic_order": "antiferromagnetic", "kind_of_order_is_decided_in_this_method": true, "net_moment_μB_per_formula_unit": 0.0, "site_moments_μB": {"As": [0.35, -0.35], "N": [0.03, -0.03], "Te": [0.1, -0.1]}, "with_spin_orbit": {"sizes_of_spin_moments_μB": {"As": 0.35}}, "without_it_on_the_same_k_points": {"sizes_of_spin_moments_μB": {"As": 0.36}}, "list_of_orders": [{"order": "the ground state's order (spins opposed in none of the As–As pairs at 4.25 Å, none at 7.56 Å and all at 8.53 Å)", "energy_meV_per_magnetic_atom": -5.0}, {"order": "spins opposed in none of the As–As pairs at 4.25 Å, all at 7.56 Å and all at 8.53 Å", "energy_meV_per_magnetic_atom": -2.8}, {"order": "spins opposed in none of the As–As pairs at 4.25 Å, all at 7.56 Å and none at 8.53 Å", "energy_meV_per_magnetic_atom": -1.9}, {"order": "parallel spins", "energy_meV_per_magnetic_atom": 0}, {"order": "spins opposed in all of the As–As pairs at 4.25 Å, all at 7.56 Å and half at 8.53 Å", "energy_meV_per_magnetic_atom": 0.3}]}, "ground_state": {"method": "r²SCAN+rVV10", "program": "dft", "energy_above_hull_meV_per_atom": 78}, "notes_on_the_results": {"notes": ["By their coarse meshes of k-points, the list's energies can be several meV off.", "Spins are parallel out to 8.50 Å, and opposed in all of the As–As pairs at 8.53 Å and in none at 8.68 Å. The spins form alternating (100) layers, 7.7 Å apart.", "This is the lowest state found from seven collinear starts. The list's distances and energies, per As, are from rougher runs with fewer k-points, on the structure relaxed from parallel spins. With the full k-points, and relaxed only where that promised a gain, this state lies 5.0 meV per As below parallel spins. Relaxing this order promised next to no gain, so its structure is the one to which the parallel start relaxed. The list leaves out further states, from +0.4 up. In the list, the state at 0 is a metal."]}}